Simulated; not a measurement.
{"formula": "MnS", "space_group": "Fm-3m", "property": "relaxed structure and ground state", "method": {"name": "RPBE", "program": "dft", "in_general": "The crystal is relaxed with density functional theory in a plane-wave PAW code, using RPBE, a GGA functional, with spin. DFT starts from a learned potential's guess (PET-MAD or PET-OMat) where that lies near the starting structure, and from the starting structure too where the guess goes far. A few collinear magnetic orders are tried wherever a moment survives, and the relaxation keeps the starting symmetry unless such an order lowers it. All this is at 0 K, for perfectly ordered crystals, without zero-point energy, spin–orbit coupling, a Hubbard U or long-range dispersion forces."}, "structure": {"cell": {"a": 5.209}, "sites": [["Mn", "4a", 0, 0, 0], ["S", "4b", 0.5, 0.5, 0.5]], "relaxed_in": "RPBE", "starting_structure": "a measured one from the Crystallography Open Database", "before_relaxation": {"space_group": "Fm-3m", "cell": {"a": 5.224}, "sites": [["Mn", "4a", 0, 0, 0], ["S", "4b", 0.5, 0.5, 0.5]]}}, "values": {"volume_Å3_per_atom": 17.66, "density_g_per_cm3": 4.09, "formation_energy_eV_per_atom": -0.584, "band_gap_eV": 1.03, "least_direct_gap_eV": 1.4, "magnetic_order": "antiferromagnetic", "net_spin_moment_μB_per_formula_unit": 0.0, "largest_atomic_spin_moment_μB": 4.19}, "measured": ["Measured at an unlisted temperature: a = 5.224 Å (Wyckoff, Crystal Structures, volume 1, 1963; COD 9008675). The relaxed volume is 0.9% smaller."], "notes_on_the_results": {"notes": ["Relaxed MnS: space group Fm-3m, 2 atoms in the primitive cell, 17.66 Å³ per atom, 4.09 g/cm³", "Neighbours: Mn has 6 S at 2.60 Å [MnS₆ octahedron]. S has 6 Mn at 2.60 Å. The shortest Mn–Mn distance is 3.68 Å.", "DFT ends in this structure both from the starting structure and from a learned potential's guess.", "Formation energy: −0.584 eV per atom, from α-Mn (space group I-43m, taken as ferrimagnetic, unlike the real metal) and orthorhombic S₈ (space group Fddd).", "Magnetism: antiferromagnetic, with no net moment. Spins are opposed in half of the Mn–Mn pairs at 3.68 Å and in all at 5.21 Å. The spins form alternating (111) layers, 3.0 Å apart. The pairs that S bridges at over 140° are Mn–S–Mn at 5.21 Å (180°), all opposed. The moments within atomic spheres, whose radii are about 0.4 of each atom's shortest bond and so grow with it, are Mn ±4.19 μB.", "This is the lowest state found from five collinear starts. On the structure relaxed from parallel spins, rougher runs with fewer k-points give the states these energies in meV per Mn, by the share of Mn–Mn pairs that are opposed: this order (half at 3.69 Å and all at 5.22 Å), −139; 2/3 at 3.69 Å and 1/3 at 5.22 Å, −84; 1/3 at 3.69 Å and 1/3 at 5.22 Å, −69; 2/3 at 3.69 Å and none at 5.22 Å, −38; parallel, 0. With each relaxed and with the full k-points, this state lies 141 meV per Mn below parallel spins. In the list, the states at −69, −38 and 0 are metals.", "This order strains the crystal by up to 0.6%, which is averaged out in the structure above.", "Band gap (RPBE): 1.03 eV, indirect. The least direct gap is 1.40 eV. That is in the zone of the magnetic cell, which is twice as large as the crystal's primitive cell and folds its bands."]}, "run_times": {"this_calculation": ["RPBE single point, 9 runs (spin-polarised): from 2 s (2 atoms, 7×7×7 k-mesh) to 10 s (4 atoms, 864 k-points, light settings) on 4 vCPUs, summing to 53 s.", "RPBE relaxation, 4 runs (spin-polarised): from 4 s (2 atoms, 1,024 k-points, 3 steps) to 13 s (2 atoms, 18×18×18 k-mesh, 4 steps) on 4 vCPUs (AMD EPYC), summing to 33 s.", "RPBE single point with band energies, 2 runs (4 atoms, 500 k-points, spin-polarised): 3 s (bands at 24 k-points) and 4 s (bands at 99 k-points) on 4 vCPUs (AMD EPYC).", "Together these used 6.2 vCPU-minutes."]}}